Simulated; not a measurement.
{"formula": "Y3RuAl3Sn2", "space_group": "P-62m", "property": "plasma frequency and Fermi velocity", "method": {"name": "r²SCAN", "program": "The DFT code and BoltzTraP2 26.3.1", "known_error": "In our tests on 28 metals, its plasma frequencies missed the measured ones by 13% in the median and were mostly too high, most of all in the magnets Fe and FeSn, at 1.7 and 2.6 times the measured."}, "notes": ["BoltzTraP2 interpolated the bands from 592 irreducible k-points. The sums over the Fermi surface are at 300 K, without spin–orbit coupling. The plasma frequency is Drude's, unscreened. All electrons are taken to have one mean free path λ, which isn't calculated. Correlations that make electrons heavier are left out."], "structure": {"cell": {"a": 7.233, "c": 4.362}, "sites": [["Y", "3f", 0.3967, 0, 0], ["Ru", "1a", 0, 0, 0], ["Al", "3g", 0.7843, 0, 0.5], ["Sn", "2d", "1/3", "2/3", 0.5]], "relaxed_in": "r²SCAN", "starting_structure": "a calculated one from the Alexandria database"}, "values": {"plasma_frequency_eV": 1.57, "rms_fermi_velocity_1e5_m_per_s": 2.67, "resistivity_times_mean_free_path_1e-16_ohm_m2": 60.3, "lowest_plasma_frequency_eV": 1.52, "highest_plasma_frequency_eV": 1.59, "resistivity_times_mean_free_path_along_best_axis_1e-16_ohm_m2": 59.6, "resistivity_times_mean_free_path_along_worst_axis_1e-16_ohm_m2": 61.6}, "ground_state": {"method": "r²SCAN", "program": "dft", "energy_above_hull_meV_per_atom": 51, "magnetic_order": "none"}, "notes_on_the_results": {"notes": ["The plasma frequency is 1.59 eV in the ab plane and 1.52 along c, with a root mean square of 1.57. On their own k-mesh, these sums have 0.29 states per eV and atom at the Fermi level.", "The resistivity times λ is 59.6 × 10⁻¹⁶ Ω m² in the ab plane and 61.6 along c, with a harmonic mean of 60.3."]}, "run_times": {"this_property": ["r²SCAN single point with band energies, 2 runs (9 atoms, 324 k-points): 18 s (bands at 48 k-points) and 22 s (bands at 96 k-points) on 4 vCPUs (AMD EPYC).", "r²SCAN single point with band energies, 5 runs (9 atoms, 324 k-points): from 10 s (bands at 231 k-points) to 24 s (bands at 320 k-points) on 16 vCPUs (AMD EPYC), summing to 90 s.", "BoltzTraP2, band interpolation and Boltzmann transport, 4 runs (9 atoms, 6 bands): from 2 s (48 irreducible k-points) to 5 s (592 irreducible k-points) on 4 vCPUs (Intel Xeon), summing to 14 s.", "Together these used 28 vCPU-minutes."]}}